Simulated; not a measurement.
{"formula": "Sr2NiNbO6", "space_group": "I4/m", "property": "optical response and colour of a metal", "method": {"name": "r²SCAN+U (U = 2.4 eV on Ni)", "program": "dft", "known_error": "In our tests on 21 metals, its reflectance near 633 nm missed the measured one by 4 percentage points in the median, but by 19 to 28 in copper, TiN and AuAl₂, and in an earlier test by 38 in VN."}, "notes": ["The spectrum is that of independent particles, without local fields or spin–orbit coupling. The free electrons' damping isn't calculated, but taken as 0.1 eV. The transitions between bands are smeared by 0.1 eV, and their lifetimes, which would smooth peaks and dips, are left out.", "A reflectance is a flat surface's at normal incidence, and the colour is that of its mirror reflection in daylight. They and ε are means over polarisations. The film is free-standing and has that mean ε, and the sunlight is AM1.5G. The sphere is far smaller than the wavelength, and a value for a range is a mean over photon energy. The dip is the lowest clear local minimum from 390 to 750 nm, and its place is only rough.", "These are the figures of the magnetic order that is given, and can change much with that order. The plasma energy and colour can be far off if the moments are false.", "The lowest plasmon is taken as the first energy at which ε₁ rises through zero with an ε₂ under 2, or under 5 if that zero is sharp. The strongest peak of energy loss can lie far higher.", "The remaining notes are on the crystal's structure and ground state.", "r²SCAN+U can choose the wrong magnetic order, or give one to a crystal that really has none."], "caution": "The crystal's structure or ground state is in some doubt; see the notes after the results.", "values": {"unscreened_plasma_energy_of_free_electrons_eV": 1.7, "least_unscreened_plasma_energy_over_polarisations_eV": 1.57, "polarisation_of_plasmon_and_onset": "across c", "lowest_plasmon_eV": 6.59, "interband_onset_eV": null, "reflectance_percent": {"450 nm": 16, "550 nm": 11, "633 nm": 14, "650 nm": 14}, "permittivity_at_633_nm": {"ε1": 3.4, "ε2": 2.0}, "dip_in_reflectance": {"wavelength_nm": 530, "reflectance_percent": 11}, "interband_ε2": {"0.5 eV": 4.1, "0.75 eV": 5.7, "1 eV": 3.7, "1.25 eV": 2.7, "1.5 eV": 3.4, "2 eV": 1.9, "3 eV": 1.5, "5 eV": 5.7}, "colour_CIELAB": {"L*": 42, "a*": 8, "b*": -7, "C*": 11}, "sunlight_absorbed_by_an_opaque_piece_percent": 82, "daylight_through_a_10_nm_film_percent": 85, "width_of_hyperbolic_range_eV": 0.0, "absorption_of_a_small_sphere_in_water_um2_per_um3": {"400 to 700 nm": 5.3, "700 to 1350 nm": 7.9}, "mean_interband_ε2_from_800_to_2500_nm": 4.0}, "structure": {"cell": {"a": 5.453, "c": 8.112}, "sites": [["Sr", "4d", 0, 0.5, 0.25], ["Ni", "2a", 0, 0, 0], ["Nb", "2b", 0, 0, 0.5], ["O", "4e", 0, 0, 0.2571], ["O", "8h", 0.2145, 0.2768, 0]], "relaxed_in": "r²SCAN+U (U = 2.4 eV on Ni)", "starting_structure": "a calculated one, made by putting other elements into a structure from the Materials Project or the Crystallography Open Database and relaxing it with the learned potential PET-OMat"}, "ground_state": {"method": "r²SCAN+U", "program": "dft", "energy_above_hull_meV_per_atom": 8, "magnetic_order": "ferromagnetic", "kind_of_order_is_decided_in_this_method": false}, "notes_on_the_results": {"notes": ["The free electrons' plasma energy is 1.70 eV (1.8 across c and 1.6 along c). The plasmon is given for light polarised across c, where the crystal conducts best. That polarisation's ε₁ first rises through zero at 0.56 eV, but with an ε₂ of 7.4 that is too damped to count as a plasmon. The lowest zero that is sharp, or has little loss, is the plasmon at 6.59 eV. By axis, the lowest plasmons are: 6.59 eV (a zero at 0.56 eV is too damped) across c and 6.42 eV (a zero at 0.61 eV is too damped) along c.", "Up to 8 eV, the mean ε₂ of the transitions between bands has local peaks of 2.6 at 3.8 eV and 11 at 5.3 eV. For light polarised across c, the ε₂ of the transitions between bands is already over 1 at 0.3 eV, the lowest energy that is looked at, so no onset is given. But it falls under 1 higher up. Counting only energies below 5 eV, it stays there longest from 2.40 eV, and that stretch ends at 2.83 eV. A clear window, in which it stays under 1 just above the plasmon, is looked for only where the plasmon lies under 5 eV.", "At 633 nm, depending on the polarisation, it reflects 15% across c and 12% along c, a contrast of 3 points.", "Between 0.5 and 5 eV, a small sphere of it in water absorbs with its most prominent peak at 1.68 eV, where its cross-section for each volume is 9.4 μm² per μm³ and ε is 2.7 + 3.9i for the polarisation that absorbs most. By 5 eV that cross-section has risen further, to 15. The sphere's plasmon needs ε₁ near −3.5 and a small ε₂.", "From 6.42 eV to 6.59 eV, ε₁ is negative for one polarisation and positive for another, and that is the widest of several such stretches. But to count as hyperbolic it has to be larger in size than ε₂ in both, and no such range is 0.05 eV wide. Within that stretch it comes nearest at 6.45 eV, where ε is −0.24 + 2.2i across c and 0.20 + 1.4i along c.", "The remaining notes are on the crystal's structure and ground state.", "The magnetic order is undecided, since the lowest states are too close to rank with confidence.", "The Ni ions lie on a symmetry axis and, by a rough count from the net moment, may have their d level partly filled, and no run started from a Jahn–Teller distortion that alternates from ion to ion. So r²SCAN+U could have missed a gap that needs such a distortion, or an order of the orbitals or charges.", "The crystal comes out as a metal with its U, which suits insulators: a U favours moments, and an order of charges or orbitals that would open a gap can be missed."]}, "run_times": {"this_property": ["r²SCAN+U single point with independent-particle optics (10 atoms, 1,024 k-points, 60 empty bands, k·p interpolation between the k-points, spin-polarised): 16 min on 16 vCPUs (AMD EPYC)."]}}